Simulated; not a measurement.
{"formula": "Sr2YbRuO6", "space_group": "P2_1/c", "property": "Bader charges", "method": {"name": "r²SCAN, with Bader's analysis of the density", "program": "our DFT code", "known_error": "In our tests on over 100 crystals, our DFT code's and VASP's mean charges of an element differed by 0.01 e in the median, and by about 0.3 e at most, in perchlorates, where our DFT code's match a calculation with all the electrons."}, "notes": ["A Bader charge is not an oxidation state: in a salt it's usually smaller, and in an alloy it also counts how the atoms share the space.", "Our own script averages the atoms' charges, and gives any maximum of the density on a bond between two like atoms of a non-metal or metalloid to those atoms.", "The values leave out spin–orbit coupling.", "The remaining notes are on the crystal's structure and ground state.", "r²SCAN binds trivalent Yb too weakly, by about 0.6 eV for each Yb atom beyond its usual error, and divalent YbCl₂ by 0.4, in our tests against measurement. It also puts Yb's filled 4f levels too high, which narrows the gap of a compound of divalent Yb or closes it.", "Beside the open 4f shell of trivalent Ce, Eu or Yb, the gap in r²SCAN usually opens at the 4f levels, and was 4 to 8 times too narrow in our tests on five oxides.", "With spin–orbit coupling a gap in r²SCAN is usually too narrow, so it needn't be nearer the real one than the gap without.", "The magnetic orders were compared without spin–orbit coupling, which is strong on Ru, and can change which is lowest.", "r²SCAN can choose the wrong magnetic order, or give one to a crystal that really has none."], "caution": "The crystal's structure or ground state is in some doubt; see the notes after the results.", "structure": {"cell": {"a": 5.742, "b": 5.745, "c": 9.918, "beta": 125.07}, "sites": [["Sr", "4e", 0.2569, 0.029, 0.7509], ["Yb", "2a", 0, 0, 0], ["Ru", "2d", 0.5, 0, 0.5], ["O", "4e", 0.1976, 0.0143, 0.2645], ["O", "4e", 0.2673, 0.7052, 0.0342], ["O", "4e", 0.3343, 0.2307, 0.0365]], "relaxed_in": "r²SCAN", "starting_structure": "a calculated one from the Materials Project"}, "values": {"mean_charges_e": {"Sr": 1.62, "Yb": 2.11, "Ru": 2.15, "O": -1.25}, "mean_basin_volumes_Å3": {"Sr": 16.3, "Yb": 11.6, "Ru": 9.7, "O": 13.3}}, "ground_state": {"method": "r²SCAN", "program": "our DFT code", "energy_above_hull_meV_per_atom": 0, "magnetic_order": "antiferromagnetic"}, "notes_on_the_results": {"notes": ["The remaining notes are on the crystal's structure and ground state.", "The ground state's band edges weren't searched for again with spin–orbit coupling, so its gap with that may be too wide."]}, "run_times": {"this_property": ["Our DFT code, r²SCAN single point with Bader charges (40 atoms, 75 k-points, spin-polarised): 4.4 min on 16 vCPUs (AMD EPYC)."]}}